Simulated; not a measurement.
{"step": "AlH3* + NiCl2* → AlH3Cl* + NiCl*", "face": "Ni(111)", "about": "Part of a network of reactions for the thermal atomic layer deposition of Ni on itself. The slab was cut from the crystal at rev-vdW-DF2's lattice (a = 3.497 Å), and is 6.1 Å thick, with its lowest 50% of atoms held. It's a magnet in rev-vdW-DF2, with up to 0.7 μB on an atom, and the learned potentials that proposed its structures take no spin. In rev-vdW-DF2's tests of this slab with Cl, CO and an adatom, a finer k-mesh than the energies' moved an energy of adsorption by up to 0.01 eV (0.8%), a wider cell (where the site was the same) by 0.007 eV (0.4%), and more held layers by 0.01 eV (0.6%), where the percentages are of those energies' mean size. r²SCAN+rVV10 makes the clean slab a stronger magnet than rev-vdW-DF2 does (0.81 μB an atom against 0.65), and can stand apart on it: counted from CH₄ and H₂, it puts a C atom 0.48 eV higher, against at most 0.13 on the pure metals without spin.", "method": "Plane-wave PAW DFT in our DFT code. rev-vdW-DF2 made the structures and vibrations, from starts that learned potentials proposed, and r²SCAN+rVV10, optB88-vdW and RPBE are single points on those structures. optB88-vdW is close kin to rev-vdW-DF2, so their agreement shows little, and RPBE has no dispersion, so it binds large fragments too weakly. A star marks what is adsorbed. Each fragment is alone in its cell on a clean face, where a film that grows is crowded and rough. Energies are electronic, with no zero-point energy unless they say so. The slab is Ni64, with its lowest 32 atoms held, in a cell of 0.85 nm² by 20 Å, with a dipole correction. Its k-mesh is 2×2 shifted for structures and 3×3 shifted for energies, which are extrapolated from a Gaussian smearing of 0.2 eV. Each energy had a search for lower electronic states. rev-vdW-DF2's also tested for a magnet, and the other methods have spin only where it found one. Reactants and products are each at their lowest found, and apart, from runs that aren't among those timed here. For a metal complex that any cycle doses, a whole silane, H2, O2, O3 and N2O, that is only among the forms in which it lands from the gas.", "search": "The learned potential PET-MAD began 36 scans and 80 guesses with the bonds half made, and refined the lowest.", "known_errors": ["Against 9 binding energies of H, O and small molecules on Ru, Rh and Ir, derived from measurements, the mean absolute error was 0.33 eV (29% of the mean size) in rev-vdW-DF2, 0.49 (43%) in r²SCAN+rVV10, 0.33 (29%) in optB88-vdW and 0.29 (25%) in RPBE. In rev-vdW-DF2, all of them were too strong. RPBE's error is mostly that of NH₃ and two alkanes, which it binds too weakly or not at all. In rev-vdW-DF2, 7 differences between them of over 0.2 eV (0.61 on average) were 25% off, and 100% had the right sign. So rev-vdW-DF2 missed our pass mark (0.2 eV and 25%, with differences under 50% off and 85% right in sign). Trends between faces are barely tested. No measured case had a halogen, a precursor or a large ligand, or was on Mo or a compound.", "In all 26 whole reactions that were checked against tabulated enthalpies (of metal halides, carbonyls and RuO₄), all four methods put the way from the gaseous precursor to the film too far uphill, by a mean 1.6 to 1.9 eV a molecule (47% to 57% of the mean size). Their spread doesn't show this error, and how it's shared among the steps is unknown.", "A random 162 steps were searched again on PET-MAD alone, about three times as hard and from another seed. In rev-vdW-DF2 its top was over 0.1 eV lower (about 14% of a typical barrier) in 24, and that much higher in 11. Only 10 of the lower ones were converged saddles that lead to the products, and those were at most 0.5 eV lower.", "As a test of the program alone, VASP made r²SCAN+rVV10 single points on the same structures for 1099 steps of smaller fragments without spin. Its barriers differed from our DFT code's by a mean 0.004 eV (0.6% of their mean size), and by at most 0.03."], "outcome": "Its barrier is unknown, which doesn't show that the step is slow. The search with the potential found no path from these reactants to these products.", "notes": ["AlH3Cl* has no energy, as it relaxed to AlCl* + 3 H*."], "run_times": ["a search for a fragment's poses with the learned potential PET-MAD (68 atoms): 145 s on 16 vCPUs (AMD EPYC).", "a search for a step's saddles with the learned potential PET-MAD (71 atoms): 4,054 s on 16 vCPUs (AMD EPYC)."]}